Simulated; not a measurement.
{"formula": "Ba3Y4O9", "space_group": "R32", "property": "vacancy", "of": {"defect": "Y vacancy", "charge": 0}, "method": {"name": "r²SCAN supercell, relaxed in a fixed cell", "program": "dft", "known_error": "In 25 pure metals the vacancy's energy was 0.3 eV from the measured one on average and up to 1.1 eV off, and five vacancies other than O's in compounds with a gap were 0.2 to 1.1 eV too low; no alloy or metallic compound was checked, and of magnetic compounds only two oxides, whose O vacancies were 0.3 and 0.9 eV too high."}, "notes": ["Those differ slightly, which adds to the error of any difference between the runs, and can by itself fail a check.", "Only the neutral defect was calculated, though in a crystal with a gap a charged one may cost less.", "An element's sites are numbered in the order in which the structure lists them.", "The remaining notes are on the crystal's structure and ground state.", "The gap in r²SCAN is typically 20 to 30% too narrow, by our tests."], "values": {"formation_energy_with_its_atom_put_in_its_element_eV": null, "element_as": null, "change_of_net_moment_muB": null}, "structure": {"cell": {"a": 6.096, "c": 25.438}, "sites": [["Ba", "3a", 0, 0, 0], ["Ba", "6c", 0, 0, 0.4169], ["Y", "6c", 0, 0, 0.1565], ["Y", "6c", 0, 0, 0.2819], ["O", "9d", 0.4357, 0, 0], ["O", "18f", 0.0138, 0.5694, 0.4437]], "relaxed_in": "r²SCAN", "starting_structure": "a calculated one from the Materials Project"}, "ground_state": {"method": "r²SCAN", "program": "dft", "energy_above_hull_meV_per_atom": 24, "magnetic_order": "none"}, "notes_on_the_results": {"notes": ["Its energy isn't settled. Of the 31 atoms over 5.0 Å away, it moves 6 by more than the 0.5 Å that is allowed. The largest such move is O's 0.97 Å, so the supercell may be too small for it, or the crystal unstable. The crystal itself has a lower form, into which the defect lets it relax. With the atom put back, the supercell of 64 atoms relaxes to 13 meV per atom under the crystal, or 0.81 eV in all. There O has moved furthest, by 0.87 Å, and to within 0.1 Å the space group is R3. In a supercell of 64 atoms that repeats every 11.0 Å, the calculation gave 12.34 eV for the vacancy on Y1, against hcp Y (space group P6_3/mmc, ferromagnetic in r²SCAN, unlike the real metal; the moments lower that metal by about 40 meV per Y atom). The vacancy is set against the supercell relaxed without it, which lies 0.81 eV under the undistorted crystal. The cell's net moment changed by 1.00 μB. A lone vacancy's energy in this crystal may be very different, so nothing here counts as a value. A learned potential (PET-OMat) gave DFT its first guess. Ten further starting structures for DFT, on three of the sites, had a new bond between two of the vacancy's anions. Those gave no clearly lower form.", "The remaining notes are on the crystal's structure and ground state.", "The crystal's relaxation began in space group R3 with 16 atoms in the primitive cell, and ended within 0.03 Å of the higher symmetry of space group R32."]}, "run_times": {"this_property": ["The learned potential PET-OMat, relaxations of a supercell with a vacancy (63 atoms, 4 defect positions): 82 s on 16 vCPUs (AMD EPYC).", "r²SCAN relaxation in a fixed cell, 41 runs (9 k-points): from 27 s (63 atoms, 7 steps) to 3.9 min (63 atoms, spin-polarised, 19 steps) on 16 vCPUs (AMD EPYC), summing to 67 min.", "r²SCAN single point, 51 runs: from 27 s (63 atoms, 9 k-points, spin-polarised) to 3.6 min (63 atoms, 3×3×3 k-mesh, spin-polarised) on 16 vCPUs (AMD EPYC), summing to 45 min.", "r²SCAN single point, 2 runs (16 atoms): 10 s (36 k-points) and 18 s (108 k-points) on 4 vCPUs (AMD EPYC).", "r²SCAN single point, 4 runs (63 atoms, 9 k-points, spin-polarised): 1.7 to 2.9 min each on 16 vCPUs (AMD EPYC), summing to 9.0 min.", "Together these used 33 vCPU-hours.", "Its runs, timed or not, include those on the perfect crystal, but not any shared ones behind its element's energy."]}}